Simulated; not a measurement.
{"title": "Al(CH₃)₃(g) → Al(CH₃)₂* + CH₃*, at two bonded surface atoms (bare Ga and bare N) on GaN(10-10)", "sort": "dissociative adsorption", "process": "epitaxy on GaN from the vapour, or its doping, pretreatment or contamination", "equation": "Al(CH₃)₃(g) → Al(CH₃)₂* + CH₃*", "surface": "GaN(10-10): the unreconstructed m-plane. It is clean. The site is two bonded surface atoms (Ga and N), which are bare. In the equation, * marks a group on the surface.", "molecules": ["trimethylaluminium"], "series": [{"series": "dissociative adsorption, as the reaction changes (crystal: GaN; face: (10-10); cover of the other sites: none; at two bonded surface atoms (bare Ga and bare N))", "what_changes": "the reaction", "here": "Al(CH₃)₃(g) → Al(CH₃)₂* + CH₃*"}, {"series": "dissociative adsorption, as the face changes (reaction: Al(CH₃)₃(g) → Al(CH₃)₂* + CH₃*; crystal: GaN; cover of the other sites: none)", "what_changes": "the face", "here": "(10-10), at two bonded surface atoms (bare Ga and bare N)"}, {"series": "dissociative adsorption, as the crystal changes (reaction: Al(CH₃)₃(g) → Al(CH₃)₂* + CH₃*; face: (10-10); cover of the other sites: none; site: two bonded surface atoms)", "what_changes": "the crystal", "here": "GaN, at two bonded surface atoms (bare Ga and bare N)"}, {"series": "dissociative adsorption, as the site changes (reaction: Al(CH₃)₃(g) → Al(CH₃)₂* + CH₃*; crystal: GaN; face: (10-10); cover of the other sites: none)", "what_changes": "the site", "here": "at two bonded surface atoms (bare Ga and bare N)"}], "method": {"slab": "The slab has 6 atomic layers, and was built at the bulk's r²SCAN+rVV10 lattice constants. Its lowest two layers are held, as is the underside's ending of H. The top's reconstruction and cover were chosen, and weren't tested against others. For this record DFT relaxed all but the 48 held atoms of the slab's 112 (Ga₄₈N₄₈H₁₆), in a periodic cell of 12.71 by 10.35 Å at 90° (1.32 nm²) that is 25 Å high.", "dft": "Plane-wave PAW DFT in our DFT code, with a cutoff of 510 eV (around which the plane waves fade out), a 2×2 mesh of k-points shifted from Γ by 0.5 and 0.5 of a step, Gaussian smearing of 0.02 eV and a dipole correction. Each gas is one molecule in a box, at the same cutoff. Structures were converged on r²SCAN+rVV10's own forces, to 0.03 eV/Å unless a doubt says otherwise, by our optimiser, in which a learned potential only chooses the next point. Each energy is then a single point with a search for lower electronic states, magnetic ones included. The values in HSE06-D3(BJ), rev-vdW-DF2, RPBE and ωB97M-V are such single points on r²SCAN+rVV10's structures, and not those methods' own minima or saddles. RPBE has no dispersion term, so can put a state that dispersion binds, as it does a large adsorbed molecule, far too high.", "search": "Paths were searched with the potential PET-MAD (PET-MAD-S 1.6, learned from r²SCAN without spin), with D3(BJ) added. From 2 choices of reacting atoms it relaxed 80 poses with the bonds half made, tried to climb from 15 of them to saddles, and drove the bonds from 10 other starts, and found 6 paths, repeats included. The choices were of these sorts: Al(CH₃)₂ goes to the Ga atom and CH₃ to the N atom; Al(CH₃)₂ goes to the N atom and CH₃ to the Ga atom. One of the lowest paths was then tried in DFT. A lower path, or another reaction altogether, may exist. Any barrier between the gas and the path's start wasn't searched for in DFT.", "zero_point_terms": "They are harmonic, from the vibrations of 19 atoms at and around the reacting bonds, with all the others held. Each is for r²SCAN+rVV10's own states, and needn't suit a method whose value is between others."}, "known_errors": ["This sort of step missed our check against measurements. Against 3 measured activation energies of hydrides' and HCl's sticking on Si(001) and Ge(001), with zero-point terms added and the lowest of our mechanisms for each, r²SCAN+rVV10 was off by 0.33 eV on average (98% of their mean size), and too low in each. On the same structures the error was 0.26 eV (77%) in HSE06-D3(BJ), 0.21 eV (62%) in rev-vdW-DF2, 0.19 eV (57%) in RPBE. An apparent activation energy of sticking is only a rough measure of the saddle's energy from the gas.", "In 94 random steps of this kind, a second search with two to four times the tries found a path more than 0.1 eV lower, or one with no barrier, in 6, where barriers averaged 1.0 eV. Six slower ones hadn't ended, and neither search can find a mechanism that wasn't among its routes.", "On our structures, mostly of non-metals, VASP's single points repeated 133 of r²SCAN+rVV10's barriers to 0.008 eV on average (1% of their mean size), and 159 reaction energies to 0.012 eV (1%). A finer k-mesh moved such values by under 0.01 eV on average (under 1%), and by 0.17 eV at most.", "Energies are electronic ones, extrapolated to no smearing, with no zero-point, thermal or entropy terms and no spin–orbit coupling. They hold for this slab and coverage, and the slab's size wasn't varied for this case."], "reacting_bonds": {"site_and_mechanism": "Al(CH₃)₂ goes to the N atom and CH₃ to the Ga atom", "bonds_to_form": ["Al113–N6", "C114–Ga2"], "bonds_to_break": ["Al113–C114"]}, "outcome": "No barrier was found along this path. DFT followed it downhill to the reacted state. It starts 0.49 eV below the reactants apart, with the gas's nearest atom 3.3 Å from one of the surface's.", "values": [{"quantity": "barrier from the path's start to its end", "definition": "No saddle was found, in r²SCAN+rVV10. The other methods didn't test that.", "eV": {"r²SCAN+rVV10": 0.0}}, {"quantity": "reaction energy", "definition": "The energy of the path's end less that of the reactants apart. It's negative where the step releases energy. The product is the minimum in which this path ends, and may not be the lowest.", "eV": {"r²SCAN+rVV10": -2.9, "HSE06-D3(BJ)": -3.05, "rev-vdW-DF2": -2.61, "RPBE": -1.53, "ωB97M-V": -3.02}, "agreement": "The slab's 4 methods with dispersion agree on the sign, and span 0.44 eV, or 15% of r²SCAN+rVV10's value. RPBE, without dispersion, has the same sign as r²SCAN+rVV10.", "zero_point_term_to_add_eV": {"r²SCAN+rVV10": 0.08}}], "states": {"about": "All of these are r²SCAN+rVV10's, unless a key names another method. An atom's number is its place in the cell, and a bonded neighbour is any atom within about 1.3 times the sum of the covalent radii, which at a saddle can be a mere contact. Energies count from the surface before the step, with any arriving gas far away. A slab's gap and edges are those of the whole thin slab at its k-points, surface states and underside included, so they aren't the material's own. Those points omit Γ, so they can overstate even the slab's gap, and serve only to compare states. Where a molecule has no bound empty level, its LUMO is a state of its box. The dipole is the whole cell's, and is positive where its positive end is on top.", "in_order": [{"state": "the surface before the step", "is": "a minimum", "bonded_neighbours_Å": {"Ga2": "N6 1.81, N22 1.90, N23 1.90", "N6": "Ga2 1.81, Ga26 1.88, Ga27 1.88"}, "bader_charges_e": {"Ga2": 1.55, "N6": -1.59}, "gap_eV": {"r²SCAN+rVV10": 2.66, "HSE06-D3(BJ)": 3.49}, "band_edges_from_the_vacuum_eV": {"r²SCAN+rVV10": {"highest_filled": -5.93, "lowest_empty": -3.26}, "HSE06-D3(BJ)": {"highest_filled": -6.32, "lowest_empty": -2.84}}, "dipole_e_Å": 0.14}, {"state": "the arriving gas", "is": "a molecule of AlC₃H₉", "lengths_Å": {"Al113–C114": 1.95}, "bonded_neighbours_Å": {"Al113": "C122 1.95, C118 1.95, C114 1.95", "C114": "H116 1.09, H117 1.09, H115 1.10, Al113 1.95"}, "bader_charges_e": {"Al113": 2.35, "C114": -0.75}, "homo_lumo_gap_eV": {"r²SCAN+rVV10": 5.76, "HSE06-D3(BJ)": 6.41}}, {"state": "the path's start", "is": "no minimum, but the point from which DFT's free relaxation began, as the potential's search placed it", "energy_eV": -0.49, "lengths_Å": {"Al113–N6": 3.52, "C114–Ga2": 3.58, "Al113–C114": 1.97}}, {"state": "the path's end", "is": "a minimum", "energy_eV": -2.9, "lengths_Å": {"Al113–N6": 1.84, "C114–Ga2": 1.97, "Al113–C114": 3.14}, "bonded_neighbours_Å": {"Ga2": "N23 1.97, N22 1.97, N6 1.99, C114 1.97", "N6": "Al113 1.84, Ga27 1.94, Ga26 1.94, Ga2 1.99", "Al113": "N6 1.84, C122 1.94, C118 1.97", "C114": "H117 1.09, H116 1.09, H115 1.10, Ga2 1.97"}, "bader_charges_e": {"Ga2": 1.57, "N6": -1.92, "Al113": 2.38, "C114": -0.43, "sum over the atoms from the gas": 0.39}, "gap_eV": {"r²SCAN+rVV10": 2.69, "HSE06-D3(BJ)": 3.52}, "dipole_e_Å": 0.3}]}, "structures": {"about": "Positions in Å of the reacting groups and the atoms that hold them, with the vacuum along +z. The slab is periodic in its plane, so two bonded atoms may be printed a cell apart. The minima and saddles are r²SCAN+rVV10's.", "the path's start": "Ga2 4.76 2.70 13.69; N6 4.76 4.50 13.97; N22 3.18 1.90 13.01; N23 6.35 1.90 13.01; Ga26 3.18 5.12 13.11; Ga27 6.34 5.12 13.11; Al113 4.61 3.90 17.43; C114 4.82 1.96 17.19; H115 4.82 1.56 18.22; H116 4.01 1.42 16.68; H117 5.77 1.62 16.75; C118 2.82 4.56 17.87; H119 2.68 4.40 18.95; H120 2.68 5.63 17.70; H121 2.01 4.03 17.37; C122 6.20 4.92 17.91; H123 6.65 4.46 18.80; H124 6.98 4.91 17.14; H125 6.00 5.97 18.16", "the path's end": "Ga2 4.75 2.54 14.04; N6 4.77 4.54 13.95; N22 3.20 1.93 12.98; N23 6.32 1.93 13.02; Ga26 3.17 5.12 13.03; Ga27 6.37 5.11 13.02; Al113 4.85 5.11 15.70; C114 4.55 1.99 15.92; H115 3.92 2.69 16.50; H116 4.05 1.02 15.94; H117 5.50 1.89 16.45; C118 3.51 6.45 16.26; H119 3.42 6.42 17.35; H120 3.75 7.50 16.03; H121 2.53 6.22 15.82; C122 6.30 4.72 16.93; H123 5.91 4.41 17.90; H124 6.99 3.96 16.57; H125 6.89 5.63 17.10"}, "run_times": ["relaxations with the learned potential PET-MAD and D3(BJ) (112 atoms): 22 s on 8 vCPUs (Intel Xeon).", "search for the step's paths with the learned potential PET-MAD and D3(BJ) (125 atoms): 2,864 s on 16 vCPUs (AMD EPYC).", "r²SCAN+rVV10 relaxation in our DFT code, with the learned potential PET-MAD choosing the steps (112 atoms): 55 s on 16 vCPUs (AMD EPYC).", "r²SCAN+rVV10 single point in our DFT code, with a search for lower electronic states, 3 runs (112 to 125 atoms): 89 to 164 s each on 16 vCPUs (AMD EPYC).", "r²SCAN+rVV10 relaxation of a molecule in our DFT code, with the learned potential PET-MAD choosing the steps (13 atoms): 23 s on 8 vCPUs (AMD EPYC).", "r²SCAN+rVV10 single point of a molecule in our DFT code, with a search for lower electronic states (13 atoms): 24 s on 8 vCPUs (AMD EPYC).", "r²SCAN+rVV10 search for saddles and their ends in our DFT code, with the learned potential PET-MAD choosing the steps (125 atoms): 444 s on 16 vCPUs (AMD EPYC).", "rev-vdW-DF2 single point of a molecule in our DFT code, with a search for lower electronic states (13 atoms): 16 s on 8 vCPUs (AMD EPYC).", "RPBE single point of a molecule in our DFT code, with a search for lower electronic states (13 atoms): 10 s on 8 vCPUs (AMD EPYC).", "HSE06-D3(BJ) single point of a molecule in our DFT code, with a search for lower electronic states (13 atoms): 24 s on 8 vCPUs (AMD EPYC).", "ωB97M-V single point of a molecule in our DFT code, with a search for lower electronic states (13 atoms): 51 s on 8 vCPUs (AMD EPYC).", "rev-vdW-DF2 single point in our DFT code, with a search for lower electronic states, 2 runs (112 to 125 atoms): 70 to 94 s each on 16 vCPUs (AMD EPYC).", "RPBE single point in our DFT code, with a search for lower electronic states, 2 runs (112 to 125 atoms): 53 to 107 s each on 16 vCPUs (AMD EPYC).", "HSE06-D3(BJ) single point in our DFT code, with a search for lower electronic states, 2 runs (112 to 125 atoms): 26 to 32 s each on one H200.", "ωB97M-V single point in our DFT code, with a search for lower electronic states, 2 runs (112 to 125 atoms): 58 to 59 s each on one H200.", "r²SCAN+rVV10 force constants by finite differences in our DFT code, 2 runs (112 to 125 atoms): 382 to 2,496 s each on 16 vCPUs (AMD EPYC).", "r²SCAN+rVV10 force constants by finite differences in our DFT code (13 atoms): 209 s on 8 vCPUs (AMD EPYC)."]}